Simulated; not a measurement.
{"formula": "SmRu2B2", "space_group": "Fddd", "property": "plasma frequency and Fermi velocity", "method": {"name": "r²SCAN", "program": "Our DFT code and BoltzTraP2 26.3.1", "known_error": "In our tests on 28 metals, its plasma frequencies missed the measured ones by 13% in the median and were mostly too high, most of all in the magnets Fe and FeSn, at 1.7 and 2.6 times the measured."}, "notes": ["BoltzTraP2 interpolated the bands from 254 irreducible k-points. The sums over the Fermi surface are at 300 K, without spin–orbit coupling. The plasma frequency is Drude's, unscreened. All electrons are taken to have one mean free path λ, which isn't calculated. Correlations that make electrons heavier are left out.", "The remaining notes are on the crystal's structure and ground state.", "Sm is calculated as trivalent, with its 4f electrons held in the core, so their moment and levels are left out. Its PAW file is pslibrary's, regenerated with an added f projector that was set by agreement with VASP."], "values": {"plasma_frequency_eV": 2.87, "rms_fermi_velocity_1e5_m_per_s": 3.72, "resistivity_times_mean_free_path_1e-16_ohm_m2": 24.6, "lowest_plasma_frequency_eV": 1.94, "highest_plasma_frequency_eV": 3.36, "resistivity_times_mean_free_path_along_best_axis_1e-16_ohm_m2": 19.5, "resistivity_times_mean_free_path_along_worst_axis_1e-16_ohm_m2": 40.2}, "structure": {"origin_choice": 2, "cell": {"a": 6.549, "b": 9.025, "c": 9.856}, "sites": [["Sm", "8a", 0.125, 0.125, 0.125], ["Ru", "16g", 0.125, 0.125, 0.4876], ["B", "16f", 0.125, 0.4399, 0.125]], "relaxed_in": "r²SCAN", "starting_structure": "a calculated one from the Materials Project"}, "ground_state": {"method": "r²SCAN", "program": "our DFT code", "energy_above_hull_meV_per_atom": 0, "magnetic_order_without_4f_moments": "none"}, "notes_on_the_results": {"notes": ["The plasma frequency is 3.36 eV along b, 3.10 along c and 1.94 along a, with a root mean square of 2.87. On their own k-mesh, these sums have 0.33 states per eV and atom at the Fermi level.", "The resistivity times λ is 19.5 × 10⁻¹⁶ Ω m² along b, 22.0 along c and 40.2 along a, with a harmonic mean of 24.6."]}, "run_times": {"this_property": ["Our DFT code, r²SCAN single point with band energies, 3 runs (10 atoms, 7×7×7 k-mesh): from 9 s (bands at 99 k-points) to 14 s (bands at 320 k-points) on 16 vCPUs (AMD EPYC), summing to 34 s.", "BoltzTraP2, band interpolation and Boltzmann transport, 2 runs (10 atoms, 7 bands): 5 s (99 irreducible k-points) and 5 s (254 irreducible k-points) on 4 vCPUs (Intel Xeon).", "Together these used 9.7 vCPU-minutes."]}}